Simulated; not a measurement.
{"formula": "MgCdMnCl6", "space_group": "P4_2nm", "property": "magnetic ground state among collinear orders", "method": {"name": "r²SCAN+U (U = 1.7 eV on Mn)", "program": "dft", "known_error": "On oxides and halides with a U in our tests, it told rightly whether a magnet has a net moment or is an antiferromagnet in 158 of 184, missed measured ordered moments by 0.3 μB on average, and gave an order to 10 of 11 that really have none. Its competing phases and elements may have used any of our builds. Put on one zero, their energies agreed within 0.13 meV per atom in nine of ten, but about one magnetic run in fifty ended in another state."}, "notes": ["The moments are spins alone, and a site's is that within a sphere whose radius is about 0.4 of its atom's shortest bond.", "In our tests on five chlorides and bromides, the gap in r²SCAN with a U was up to 1.5 eV too narrow."], "caution": "Some of these results are doubtful; see the notes after them.", "structure": {"cell": {"a": 6.07, "c": 11.439}, "sites": [["Mg", "2a", 0, 0, 0], ["Cd", "2a", 0, 0, 0.3331], ["Mn", "2a", 0, 0, 0.6662], ["Cl", "4c", 0.1904, 0.1904, 0.8351], ["Cl", "4c", 0.1987, 0.1987, 0.1598], ["Cl", "4c", 0.202, 0.202, 0.5045]], "relaxed_in": "r²SCAN+U (U = 1.7 eV on Mn)", "starting_structure": "a calculated one from the Alexandria database"}, "values": {"magnetic_order": "antiferromagnetic", "kind_of_order_is_decided_in_this_method": true, "net_moment_μB_per_formula_unit": 0.0, "site_moments_μB": {"Mn": [4.5, -4.5]}, "list_of_orders": [{"order": "the ground state's order (spins opposed in half of the Mn–Mn pairs at 6.07 Å and half at 7.15 Å)", "energy_meV_per_magnetic_atom": -1.1}, {"order": "spins opposed in all of the Mn–Mn pairs at 6.07 Å and half at 7.15 Å", "energy_meV_per_magnetic_atom": -0.4}, {"order": "spins opposed in none of the Mn–Mn pairs at 6.07 Å and all at 7.15 Å", "energy_meV_per_magnetic_atom": -0.3}, {"order": "spins opposed in none of the Mn–Mn pairs at 6.07 Å and half at 7.15 Å", "energy_meV_per_magnetic_atom": -0.2}, {"order": "parallel spins", "energy_meV_per_magnetic_atom": 0}]}, "ground_state": {"method": "r²SCAN+U", "program": "dft", "energy_above_hull_meV_per_atom": 26}, "notes_on_the_results": {"notes": ["By their coarse meshes of k-points, the list's energies can be several meV off.", "Spins are opposed in half of the Mn–Mn pairs at 6.07 Å and in half at 7.15 Å. The spins form (100) layers 3.0 Å apart, two up and two down. With its spins parallel, the net moment is 5.00 μB per formula unit, which counts the spin outside the spheres too.", "This is the lowest state found from seven collinear starts. The list's distances and energies, per Mn, are from rougher runs with fewer k-points, on the structure relaxed from parallel spins. With the full k-points, and relaxed only where that promised a gain, this state lies 1.1 meV per Mn below parallel spins. Relaxing this order promised next to no gain, so its structure is the one to which the parallel start relaxed."]}}